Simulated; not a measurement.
{"formula": "BaSrSn4", "space_group": "F-43m", "property": "electric field gradients and quadrupole couplings", "method": {"name": "r²SCAN", "program": "dft", "known_error": "In our tests on 74 crystals, 83 quadrupole couplings of various elements lay typically 10% from the measured ones, and within 25% four times in five, though small ones can be far off."}, "notes": ["The gradients are for atoms at rest. Vzz is the tensor's principal value of largest size.", "Spin–orbit coupling is left out, which can move the gradients at and beside Sn. In our tests it moved some heavy elements' by next to nothing, and Bi's in Bi₂Se₃ by over half."], "caution": "The crystal's structure or ground state is in some doubt; see the notes after the results.", "values": {"sites": {"Ba": {"Vzz_1e21_V_per_m2": 0.0}, "Sr": {"Vzz_1e21_V_per_m2": 0.0}, "Sn": {"Vzz_1e21_V_per_m2": 10.3, "asymmetry": 0.0, "Vzz_axis": "along ⟨111⟩"}}}, "structure": {"cell": {"a": 9.141}, "sites": [["Ba", "4a", 0, 0, 0], ["Sr", "4c", 0.25, 0.25, 0.25], ["Sn", "16e", 0.6306, 0.6306, 0.6306]], "relaxed_in": "r²SCAN", "starting_structure": "a calculated one from the Alexandria database"}, "ground_state": {"method": "r²SCAN", "program": "dft", "energy_above_hull_meV_per_atom": 134, "magnetic_order": "none"}, "notes_on_the_results": {"notes": ["Among the atoms of Sn, Vzz lies along 4 different directions.", "By Löwdin's projections, Sn's p orbital along the axis of Vzz holds 0.74 electrons, and the two across it 0.93 each on average. These counts move charge from anions to cations, so they compare only between sites with like neighbours, and to about 0.03 electron. In our tests an imbalance of under 0.2 electron followed the gradient poorly.", "The remaining notes are on the crystal's structure and ground state.", "Another structure of this formula, one built by analogy with a form of BaSrSb₄, in space group P2/m, lies 129 meV per atom below the crystal."]}, "run_times": {"this_property": ["r²SCAN single point with electric field gradients, 2 runs (6 atoms): 13 s (1,024 k-points) and 29 s (13×13×13 k-mesh) on 4 vCPUs (AMD EPYC).", "r²SCAN single point (6 atoms, 8×8×8 k-mesh): 13 s on 4 vCPUs (AMD EPYC).", "Together these used 3.7 vCPU-minutes."]}}